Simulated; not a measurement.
{"formula": "Sr2LaMn3O9", "space_group": "C2/c", "property": "magnetic moments under pressure", "method": {"name": "r²SCAN+U (U = 1.7 eV on Mn), from cells of slightly less and more volume with the shape and atoms relaxed, at 0 K", "program": "dft", "known_error": "In our tests of r²SCAN on three strongly magnetic metals, the net moment's fall with pressure was within 12% of the measured one in two of them, but three times too small in YFe₂, and in 29 crystals whose d ln m/d ln V was 1 or more, another meta-GGA found no magnetic order in half, and typically differed by a factor of two in the rest."}, "notes": ["The remaining notes are on the crystal's structure and ground state.", "r²SCAN+U can choose the wrong magnetic order, or give one to a crystal that really has none."], "caution": "The crystal's structure or ground state is in some doubt; see the notes after the results.", "values": {"log_moment_slope_with_log_volume": 0.43, "hydrostatic_bulk_modulus_GPa": 174}, "structure": {"cell": {"a": 9.327, "b": 5.497, "c": 13.296, "beta": 88.86}, "sites": [["Sr", "8f", 0.1666, 0.5039, 0.417], ["La", "4e", 0, 1.008, 0.25], ["Mn", "4a", 0, 0, 0], ["Mn", "8f", 0.1669, 0.5044, 0.1652], ["O", "4e", 0, 0.4683, 0.25], ["O", "8f", 0.0703, 0.2387, 0.5934], ["O", "8f", 0.0937, 0.2573, 0.0816], ["O", "8f", 0.1652, 0.0387, 0.4151], ["O", "8f", 0.2369, 0.2325, 0.7554]], "relaxed_in": "r²SCAN+U (U = 1.7 eV on Mn)", "starting_structure": "a guess, made by putting other elements into another crystal's structure, and relaxing or resizing it with learned potentials"}, "ground_state": {"method": "r²SCAN+U", "program": "dft", "energy_above_hull_meV_per_atom": 3, "magnetic_order": "antiferromagnetic"}, "notes_on_the_results": {"notes": ["With 2% less and more volume (steps of 0.02 in ln V), and the shape and atoms relaxed, in the same magnetic order, the pressure changes by +3.67 and −3.30 GPa, which is a bulk modulus of 174 GPa. Each 1% of volume changes a by 0.31%, b by 0.36% and c by 0.33%, and the angles too.", "The integral of the spin density's size, which is 0.73 μB per atom, changes by −0.86% when squeezed and by +0.87% when stretched, so d ln m/d ln V is 0.43.", "The remaining notes are on the crystal's structure and ground state.", "Against the structure on which the magnetic orders were first compared, the lowest one's relaxation strains the crystal by up to 1.3% and shifts atoms by up to 0.15 Å.", "The crystal comes out as a metal with its U, which suits insulators: a U favours moments, and an order of charges or orbitals that would open a gap can be missed."]}, "run_times": {"this_property": ["r²SCAN+U relaxation in a fixed cell, 11 runs (60 atoms, 60 k-points, spin-polarised): from 92 s (1 step) to 6.1 min (6 steps) on 16 vCPUs, summing to 44 min."]}}